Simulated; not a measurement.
{"formula": "Sn3O4", "space_group": "P2_1/c", "property": "point defect", "of": {"defect": "interstitial H"}, "method": {"name": "HSE06 supercell at one k-point, with the atoms relaxed from where r²SCAN+rVV10 left them after a search in PBEsol, and corrected for its size, with r²SCAN+rVV10's changes of energy in a larger supercell of 112 atoms", "program": "VASP 6.6.1, with our DFT code for the band gap and the permittivities, and pydefect 0.10.1 for the correction", "known_error": "Hydrogen's levels were 0.09 eV from measured ones on average in eight semiconductors; those tests had no larger supercell and no relaxation in the hybrid."}, "notes": ["Charges from +1 to −1 were calculated, in a supercell of 56 atoms whose images lie 9.7 Å apart. There, at one mean-value k-point, away from Γ, VASP relaxed 20 defect structures with PBEsol, and then, with r²SCAN+rVV10, the best at each charge that the defect held. A relaxation stops, often at its first step in the second functional, once it is predicted to gain under 4 meV more in the first or 8 meV in the second, and that gain is counted. One that runs out of steps may have up to 50 meV left. The size correction (after Kumagai and Oba) uses a static permittivity of 10.6 to 11.9 by axis.", "Only its likeliest places were calculated, so a lower one may have been missed. Only the nearest neighbours are listed, so longer bonds may be left out.", "The remaining notes are on the crystal's structure and ground state.", "The gap in r²SCAN+rVV10 is typically 20 to 30% too narrow, by our tests."], "caution": "Some of these results are doubtful; see the notes after them.", "values": {"host_band_gap_eV": 2.51, "stable_charges": [1, -1], "transition_levels": [{"charges": "+1/-1", "above_valence_band_eV": 2.14, "below_conduction_band_eV": 0.37}]}, "structure": {"cell": {"a": 8.142, "b": 4.843, "c": 5.751, "beta": 94.85}, "sites": [["Sn", "2a", 0, 0, 0], ["Sn", "4e", 0.3263, 0.0018, 0.7091], ["O", "4e", 0.0965, 0.1975, 0.7245], ["O", "4e", 0.2313, 0.6802, 0.5028]], "relaxed_in": "r²SCAN+rVV10", "starting_structure": "a calculated one from the Materials Cloud three-dimensional crystals database, as copied in the data set Massive Atomic Diversity"}, "ground_state": {"method": "r²SCAN+rVV10", "program": "our DFT code", "energy_above_hull_meV_per_atom": 25, "magnetic_order": "none"}, "notes_on_the_results": {"notes": ["VASP then relaxed the perfect cell and three of the defect's structures in HSE06, on the same lattice but without dispersion forces. The perfect cell's atoms moved by up to 0.02 Å, which gained 0.03 eV, and the defect's structures were given the same moves beforehand. The valence-band top is the perfect cell's highest level, moved by r²SCAN's step from its k-point to the true top. The gap of 2.51 eV is HSE06's by our DFT code on r²SCAN's structure, plus the 0.02 eV by which relaxing widened it at the cell's k-point. These values leave out spin–orbit coupling, which hardly changes the ground state's gap.", "With r²SCAN+rVV10, VASP also relaxed the states that are stable or nearly so in a larger supercell, of 112 atoms whose images lie 12.7 Å apart, and corrected them likewise. That changed their energies by −0.01 eV at +1, +0.01 eV at 0 and +0.03 eV at −1. HSE06 wasn't run in that cell, and its energies at those charges are given the same changes.", "As the Fermi level rises through the gap, the defect's charge goes from +1 to −1. (+1/−1) lies 2.14 eV above the valence-band top and 0.37 eV below the conduction-band bottom. It takes more than one electron at once (negative U), and there the charge 0 lies 0.31 eV higher by a hydrogen-like estimate.", "Counting from the valence-band top, the study from r²SCAN+rVV10's energies, in HSE06's gap of 2.49 eV on r²SCAN's structure, has (+1/−1) at 2.01 eV.", "At a charge of +1, it has 1 O at 0.99 Å. At a charge of −1, it has 2 Sn at 1.97 Å.", "The defect's own relaxation in HSE06 gained 0.04 eV at +1, 0.01 eV at 0 and 0.01 eV at −1.", "From H₂ gas at 1000 K and 1 bar, whatever else that would form, H⁺ costs −0.42 eV with the Fermi level at the valence-band top.", "HSE06 often makes so wide a gap too narrow, by a few tenths of an eV or, in the widest, by over 2 eV, so levels may lie further from one edge or both than is given, and one just inside the true gap may be missed."]}, "run_times": {"this_property": ["Our DFT code, r²SCAN single point, 2 runs (14 atoms): 6 s (48 k-points) and 15 s (160 k-points) on 4 vCPUs.", "Our DFT code, r²SCAN single point with band energies, 4 runs (14 atoms): from 7 s (48 k-points, bands at 24 k-points) to 20 s (48 k-points, bands at 97 k-points) on 4 vCPUs, summing to 46 s.", "Our DFT code, HSE06 single point with band energies (14 atoms, 48 k-points, bands at 7 k-points): 1.8 min on 16 vCPUs (AMD EPYC).", "Our DFT code, r²SCAN DFPT Γ-point phonons, permittivity and Born charges with their ground state (14 atoms, 72 k-points, further k-points of its own for the field's response): 45 s on 16 vCPUs (AMD EPYC).", "pydefect, finite-size charge corrections, 31 runs: 2 to 3 s each on 4 vCPUs (AMD EPYC), summing to 74 s.", "Its runs, timed or not, include those on the perfect crystal, and the semilocal search for the defect's structures."]}}